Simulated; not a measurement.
{"formula": "Sm", "space_group": "Fm-3m", "property": "plasma frequency and Fermi velocity", "method": {"name": "r²SCAN", "program": "Our DFT code and BoltzTraP2 26.3.1", "known_error": "In our tests on 28 metals, its plasma frequencies missed the measured ones by 13% in the median and were mostly too high, most of all in the magnets Fe and FeSn, at 1.7 and 2.6 times the measured."}, "notes": ["BoltzTraP2 interpolated the bands from 195 irreducible k-points. The sums over the Fermi surface are at 300 K, without spin–orbit coupling. The plasma frequency is Drude's, unscreened. All electrons are taken to have one mean free path λ, which isn't calculated. Correlations that make electrons heavier are left out.", "The remaining notes are on the crystal's structure and ground state.", "Sm is calculated as trivalent, with its 4f electrons held in the core, so their moment and levels are left out. Its PAW file is pslibrary's, regenerated with an added f projector that was set by agreement with VASP."], "values": {"plasma_frequency_eV": 5.01, "rms_fermi_velocity_1e5_m_per_s": 5.15, "resistivity_times_mean_free_path_1e-16_ohm_m2": 10.2}, "structure": {"cell": {"a": 5.133}, "sites": [["Sm", "4a", 0, 0, 0]], "relaxed_in": "r²SCAN", "starting_structure": "a calculated one from the Open Quantum Materials Database"}, "ground_state": {"method": "r²SCAN", "program": "our DFT code", "energy_above_hull_meV_per_atom": 15, "magnetic_order_without_4f_moments": "none"}, "notes_on_the_results": {"notes": ["On their own k-mesh, these sums have 1.22 states per eV and atom at the Fermi level.", "The remaining notes are on the crystal's structure and ground state.", "The crystal lies 15 meV per atom above another structure of this formula, a measured one (COD 1540173) in space group P6_3/mmc."]}, "run_times": {"this_property": ["Our DFT code, r²SCAN single point with band energies, 3 runs (1 atom, 11×11×11 k-mesh): from 5 s (bands at 84 k-points) to 6 s (bands at 320 k-points) on 4 vCPUs (AMD EPYC), summing to 16 s.", "BoltzTraP2, band interpolation and Boltzmann transport, 2 runs (1 atom): 8 s (2 bands, 84 irreducible k-points) and 8 s (3 bands, 195 irreducible k-points) on 4 vCPUs (Intel Xeon).", "Together these used 2.1 vCPU-minutes."]}}